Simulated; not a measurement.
{"formula": "Ba2ZnSnN", "space_group": "P2_1/m", "property": "electric field gradients and quadrupole couplings", "method": {"name": "r²SCAN+rVV10", "program": "dft", "known_error": "In our tests on 74 crystals, none a known magnet or with a U, 83 quadrupole couplings lay typically 10% from the measured ones, but small ones can be far off, and in four salts with nearly degenerate d orbitals Fe's Mössbauer splittings were mostly 1.6 to 3 times too large."}, "notes": ["The gradients are for atoms at rest. Vzz is the tensor's principal value of largest size. A coupling is the size of eQVzz/h, for the isotope's tabulated quadrupole moment Q (Stone, IAEA, INDC(NDS)-0833, 2021). A site's number counts its element's sites in the structure's order.", "Spin–orbit coupling is left out, which can move the gradients at and beside Sn. In our tests it moved some heavy elements' by next to nothing, and Bi's in Bi₂Se₃ by over half.", "The gradients are those of the magnetic state, whose order, uneven filling of the orbitals or slight distortion can give a site a gradient or an asymmetry that the structure's symmetry forbids. Where it makes a site's atoms differ, the largest is given. An NQR line leaves out the hyperfine field of that order, which would split it."], "caution": "Some of these results are doubtful; see the notes after them.", "values": {"sites": {"Ba1": {"Vzz_1e21_V_per_m2": 6.71, "asymmetry": 0.69, "isotope": "137Ba", "quadrupole_coupling_size_MHz": 38.3, "highest_NQR_line_MHz": 20.6}, "Ba2": {"Vzz_1e21_V_per_m2": 5.18, "asymmetry": 0.03, "isotope": "137Ba", "quadrupole_coupling_size_MHz": 29.6, "highest_NQR_line_MHz": 14.8}, "Zn": {"Vzz_1e21_V_per_m2": -13.2, "asymmetry": 0.62, "isotope": "67Zn", "quadrupole_coupling_size_MHz": 39.0, "highest_NQR_line_MHz": 11.0}, "Sn": {"Vzz_1e21_V_per_m2": 23.4, "asymmetry": 0.52}, "N": {"Vzz_1e21_V_per_m2": 1.74, "asymmetry": 0.27, "Vzz_axis": "towards a neighbouring Zn", "isotope": "14N", "quadrupole_coupling_size_MHz": 0.859, "highest_NQR_line_MHz": 0.702}}}, "structure": {"cell": {"a": 7.638, "b": 4.091, "c": 9.766, "beta": 109.29}, "sites": [["Ba", "2e", 0.1848, 0.25, 0.3666], ["Ba", "2e", 0.1973, 0.25, 0.9684], ["Zn", "2e", 0.5643, 0.25, 0.7626], ["Sn", "2e", 0.6733, 0.25, 0.3015], ["N", "2e", 0.8285, 0.25, 0.8342]], "relaxed_in": "r²SCAN+rVV10", "starting_structure": "a calculated one from the Alexandria database"}, "ground_state": {"method": "r²SCAN+rVV10", "program": "dft", "energy_above_hull_meV_per_atom": 41, "magnetic_order": "ferromagnetic", "kind_of_order_is_decided_in_this_method": false}, "notes_on_the_results": {"notes": ["By Löwdin's projections, N's p orbital along the axis of Vzz holds 1.42 electrons, and the two across it 1.45 each on average. These counts move charge from anions to cations, so they compare only between sites with like neighbours, and to about 0.03 electron. In our tests an imbalance of under 0.2 electron followed the gradient poorly.", "At Ba1, Ba2, Zn and Sn, a coarser mesh of k-points may change the gradient by up to a quarter, or by 0.04 × 10²¹ V/m² where it is small.", "The remaining notes are on the crystal's structure and ground state.", "The magnetic order is undecided, since a rougher run with opposed spins, which are slight within the atomic spheres, ended near or below parallel spins and wasn't followed up. DFT often gives a metal weak moments that the real one lacks, so this one's may not be real."]}, "run_times": {"this_property": ["r²SCAN+rVV10 single point with electric field gradients, 2 runs (10 atoms, spin-polarised): 2.2 min (672 k-points) and 2.3 min (1,344 k-points) on 16 vCPUs (AMD EPYC).", "r²SCAN+rVV10 single point (10 atoms, 320 k-points, spin-polarised): 56 s on 16 vCPUs (AMD EPYC).", "Together these used 86 vCPU-minutes."]}}